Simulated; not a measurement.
{"formula": "ScAlWO6", "space_group": "P-31c", "property": "spin–orbit splittings at the band edges", "method": {"name": "r²SCAN with spin–orbit coupling", "program": "dft", "known_error": "In our tests on 11 semiconductors with no atom heavier than tellurium, r²SCAN's split-off energies were typically 5% under the measured ones (in Carrier and Wei, arXiv:cond-mat/0403409), while its gaps are usually too narrow, and its spin splittings have had only one test against measurement (Sakano et al., arXiv:1205.3005)."}, "notes": ["The bands, and so the gap, were made self-consistent with spin–orbit coupling, with no atom moved.", "The crystal has an inversion, which with time reversal keeps every level twofold, so no band's spins are split.", "Coordinates of k are in the reciprocal axes of the conventional cell.", "The remaining notes are on the crystal's structure and ground state.", "In a wide-gap oxide of Ti, V, Nb, Ta, Mo or W, the gap in r²SCAN is typically 0 to 15% below the measured edge of absorption, by our tests."], "structure": {"cell": {"a": 4.943, "c": 9.129}, "sites": [["Sc", "2b", 0, 0, 0], ["Al", "2c", "1/3", "2/3", 0.25], ["W", "2d", "2/3", "1/3", 0.25], ["O", "12i", 0.0024, 0.3542, 0.1363]], "relaxed_in": "r²SCAN", "starting_structure": "a calculated one from the Alexandria database"}, "values": {"r²SCAN_gap_without_the_coupling_eV": 3.32, "r²SCAN_gap_with_the_coupling_eV": 3.23, "valence_top_at": "near k = (0.21, 0, 0)", "conduction_bottom_at": "Γ", "valence_spin_splitting_meV": 0, "valence_spin_splitting_coefficient_α_eV_Å": 0, "conduction_spin_splitting_meV": 0, "conduction_spin_splitting_coefficient_α_eV_Å": 0}, "ground_state": {"method": "r²SCAN", "program": "dft", "energy_above_hull_meV_per_atom": 44, "magnetic_order": "none"}, "notes_on_the_results": {"notes": ["Without the coupling, neither edge is a threefold level that lies clear of the other bands, so no split-off energy is given."]}, "run_times": {"this_property": ["r²SCAN+SOC single point with band energies (18 atoms, 75 k-points, with a search for the band edges over many further k-points): 17 s on 16 vCPUs (AMD EPYC)."]}}